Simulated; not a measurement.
{"formula": "SrPd3O4", "space_group": "Pm-3n", "property": "phonon spectrum", "method": {"name": "harmonic phonons by finite displacements in r²SCAN", "program": "The DFT code for the forces and phonopy 4.13 for the interpolation, with our own scripts for the force constants and sums", "known_error": "In our tests on crystals that r²SCAN makes metals without moments, the entropy at 298 K was typically 2% from the measured one and at worst 13% too low (13 crystals), the highest optical frequency at Γ, without any longitudinal shift, typically 4% and at worst 14% (14), and the zone's boundary wasn't tested."}, "notes": ["The force constants are from frozen waves at 4 distinct wavevectors, on a superlattice that is at least 11 Å across.", "The electrons are smeared by 0.15 eV, which weakens any anomaly that comes from the Fermi surface.", "The sums over the modes are given whether or not the crystal survives to each temperature, and leave out anharmonicity, thermal expansion and the electrons' part.", "The k-points can move a metal's low modes far: in our tests a denser mesh raised one by half in one metal, and made a large imaginary one real in another.", "An instability that the Fermi surface causes between the calculated wavevectors could be missed, as could a weak one to a uniform strain.", "The Debye temperature is that of a Debye spectrum with the same mean frequency, and can lie far from the usual one, which rests on the sound waves.", "The dispersion's lines are in the reciprocal axes of the conventional cell, and run from Γ up to the wave that doubles the primitive cell. A point with * is interpolated, which is least sure for the lowest branches, and can make a real mode imaginary."], "caution": "Some of these results are doubtful; see the notes after them.", "structure": {"cell": {"a": 5.844}, "sites": [["Sr", "2a", 0, 0, 0], ["Pd", "6c", 0.25, 0, 0.5], ["O", "8e", 0.25, 0.25, 0.25]], "relaxed_in": "r²SCAN", "starting_structure": "a measured one from the Crystallography Open Database"}, "values": {"has_imaginary_modes": false, "highest_frequency_cm-1": 542, "optical_frequencies_at_gamma_cm-1": [152, 152, 152, 154, 154, 154, 158, 162, 162, 162, 164, 164, 164, 179, 179, 188, 188, 188, 254, 254, 254, 320, 376, 376, 376, 385, 385, 385, 453, 481, 481, 484, 484, 484, 499, 499, 499, 509, 509, 509, 530, 530, 535, 535, 535], "frequencies_at_zone_boundary_cm-1": {"X": [78, 78, 96, 96, 138, 138, 146, 146, 150, 150, 155, 155, 178, 178, 178, 178, 178, 178, 201, 201, 206, 206, 259, 259, 346, 346, 377, 377, 386, 386, 425, 425, 478, 478, 490, 490, 494, 494, 499, 499, 505, 505, 516, 516, 524, 524, 541, 541], "M": [104, 111, 112, 117, 117, 122, 122, 132, 146, 157, 157, 157, 164, 170, 177, 177, 187, 200, 209, 209, 212, 222, 222, 241, 358, 358, 370, 370, 382, 388, 421, 421, 471, 486, 486, 492, 498, 498, 504, 510, 511, 513, 513, 515, 517, 523, 532, 532], "R": [132, 132, 132, 132, 132, 132, 146, 146, 146, 146, 149, 149, 149, 149, 149, 149, 209, 209, 209, 209, 209, 209, 231, 231, 378, 378, 378, 378, 378, 378, 410, 410, 490, 490, 490, 490, 490, 490, 509, 509, 509, 509, 520, 520, 520, 520, 520, 520]}, "dispersion_cm-1": {"(ζ, 0, 0)": {"ζ = 0": [0, 0, 0, 152, 152, 152, 154, 154, 154, 158, 162, 162, 162, 164, 164, 164, 179, 179, 188, 188, 188, 254, 254, 254, 320, 376, 376, 376, 385, 385, 385, 453, 481, 481, 484, 484, 484, 499, 499, 499, 509, 509, 509, 530, 530, 535, 535, 535], "ζ = 1/4*": [42, 42, 82, 128, 128, 149, 151, 151, 153, 156, 156, 162, 163, 166, 173, 173, 179, 186, 187, 200, 200, 236, 256, 256, 328, 367, 377, 377, 385, 385, 398, 446, 477, 482, 485, 485, 491, 500, 501, 501, 504, 509, 509, 520, 531, 531, 535, 540], "ζ = 1/2": [78, 78, 96, 96, 138, 138, 146, 146, 150, 150, 155, 155, 178, 178, 178, 178, 178, 178, 201, 201, 206, 206, 259, 259, 346, 346, 377, 377, 386, 386, 425, 425, 478, 478, 490, 490, 494, 494, 499, 499, 505, 505, 516, 516, 524, 524, 541, 541]}, "(ζ, ζ, 0)": {"ζ = 0": [0, 0, 0, 152, 152, 152, 154, 154, 154, 158, 162, 162, 162, 164, 164, 164, 179, 179, 188, 188, 188, 254, 254, 254, 320, 376, 376, 376, 385, 385, 385, 453, 481, 481, 484, 484, 484, 499, 499, 499, 509, 509, 509, 530, 530, 535, 535, 535], "ζ = 1/4*": [59, 62, 112, 125, 133, 134, 137, 144, 148, 150, 158, 164, 164, 165, 169, 178, 181, 189, 193, 202, 211, 233, 245, 254, 335, 367, 372, 378, 383, 387, 404, 440, 476, 482, 484, 486, 498, 498, 502, 504, 506, 507, 508, 521, 527, 527, 534, 539], "ζ = 1/2": [104, 111, 112, 117, 117, 122, 122, 132, 146, 157, 157, 157, 164, 170, 177, 177, 187, 200, 209, 209, 212, 222, 222, 241, 358, 358, 370, 370, 382, 388, 421, 421, 471, 486, 486, 492, 498, 498, 504, 510, 511, 513, 513, 515, 517, 523, 532, 532]}, "(ζ, ζ, ζ)": {"ζ = 0": [0, 0, 0, 152, 152, 152, 154, 154, 154, 158, 162, 162, 162, 164, 164, 164, 179, 179, 188, 188, 188, 254, 254, 254, 320, 376, 376, 376, 385, 385, 385, 453, 481, 481, 484, 484, 484, 499, 499, 499, 509, 509, 509, 530, 530, 535, 535, 535], "ζ = 1/4*": [76, 76, 122, 131, 135, 135, 138, 138, 141, 156, 156, 157, 158, 171, 171, 174, 174, 191, 191, 200, 226, 233, 242, 242, 342, 370, 374, 374, 384, 384, 407, 434, 479, 479, 487, 487, 495, 504, 504, 504, 506, 506, 511, 520, 523, 523, 535, 535], "ζ = 1/2": [132, 132, 132, 132, 132, 132, 146, 146, 146, 146, 149, 149, 149, 149, 149, 149, 209, 209, 209, 209, 209, 209, 231, 231, 378, 378, 378, 378, 378, 378, 410, 410, 490, 490, 490, 490, 490, 490, 509, 509, 509, 509, 520, 520, 520, 520, 520, 520]}}, "density_of_states": {"bin_width_cm-1": 40, "percent_of_modes": [0, 2, 5, 17, 15, 7, 3, 0, 3, 10, 4, 3, 23, 8]}, "mean_frequency_cm-1": 315, "mean_frequency_by_element_cm-1": {"Sr": 166, "Pd": 191, "O": 444}, "debye_temperature_of_the_mean_frequency_K": 603, "widest_gap_cm-1": 61, "branch_groups": [{"branches": 24, "range_cm-1": [0, 259], "kinetic_energy_percent": {"Pd": 70, "Sr": 24}}, {"branches": 8, "range_cm-1": [320, 453], "kinetic_energy_percent": {"O": 95}}, {"branches": 16, "range_cm-1": [471, 542], "kinetic_energy_percent": {"O": 93}}], "zero_point_energy_meV_per_atom": 58.5, "vibrational_free_energy_meV_per_atom": {"50 K": 58, "100 K": 57, "200 K": 47, "298 K": 29, "600 K": -64, "1000 K": -243}, "vibrational_entropy_J_per_K_mol_atoms": {"50 K": 1.1, "100 K": 5.1, "200 K": 13.8, "298 K": 21.2, "600 K": 36.6, "1000 K": 48.9}, "isochoric_heat_capacity_J_per_K_mol_atoms": {"50 K": 3.1, "100 K": 8.8, "200 K": 16.4, "298 K": 20.1, "600 K": 23.5, "1000 K": 24.4}, "isochoric_specific_heat_at_298_K_J_per_g_K": 0.342, "mean_on_site_force_constant_N_per_m": {"Sr": 161, "Pd": 287, "O": 195}, "rms_displacement_along_one_axis_at_298_K_Å": {"Sr": 0.067, "Pd": 0.059, "O": 0.071}, "rms_displacement_along_one_axis_at_0_K_Å": {"Sr": 0.036, "Pd": 0.032, "O": 0.052}}, "ground_state": {"method": "r²SCAN", "program": "dft", "energy_above_hull_meV_per_atom": 0, "magnetic_order": "none"}, "notes_on_the_results": {"notes": ["The zone's boundary is listed only where a wave doubles the cell. The softest mode there has 72% of its kinetic energy on Pd, 15% on O and 13% on Sr, and moves the atoms mostly across the wavevector.", "It's calculated as a metal, without LO–TO splitting, so if the real crystal has a gap, the top of each band of modes may be too low.", "The remaining notes are on the crystal's structure and ground state.", "The ground state's bands, in r²SCAN, touch or overlap only slightly, and that functional can close a real gap."]}, "run_times": {"this_property": ["r²SCAN single point (16 atoms, 432 k-points): 21 s on 4 vCPUs (AMD EPYC).", "r²SCAN single point, 14 runs: from 36 s (16 atoms, 432 k-points) to 88 s (32 atoms, 6×6×6 k-mesh) on 16 vCPUs (AMD EPYC), summing to 15 min.", "phonopy, phonon spectrum and thermal properties from given force constants (16 atoms): 1 s on 4 vCPUs (Intel Xeon).", "phonopy, phonon density of states from given force constants (16 atoms): 1 s on 4 vCPUs (Intel Xeon).", "phonopy, phonon dispersion from given force constants (16 atoms): 2 s on 4 vCPUs (Intel Xeon).", "Together these used 3.9 vCPU-hours."]}}